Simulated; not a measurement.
{"material": "amorphous La₅₃Al₂₉Sr₁₈ oxynitride with 16% N", "nominal_atomic_percent": {"Al": 12.58, "La": 22.99, "N": 9.06, "O": 47.57, "Sr": 7.81}, "how_its_cells_were_made": "The learned potential PET-MAD-S 1.6 cooled 6 melts of about 100 atoms (starting temperature 3700 to 4400 K) at 82 to 96 K/ps, with its pressure corrected to DFT's, to 45% of their starting temperature, and then to 300 K in a few ps. VASP, in r²SCAN+rVV10 without spin, then relaxed each glass's atoms and volume at 0 K. Springs kept the hot anions from pairing. So fast a quench leaves more disorder than a real glass has, and the composition may really crystallise or unmix.", "cells": 6, "density": {"method": "The volume that VASP's r²SCAN+rVV10 gave after the learned potential's quench.", "known_error": "It was 4% from the measured density (root mean square) in 45 oxide glasses and dense films.", "g_per_cm3": 5.19}, "thermal_conductivity": {"method": "Calculated by the harmonic theory of Allen and Feldman, in r²SCAN+rVV10 without spin, by our plane-wave PAW DFT code. That relaxed each cell's atoms again at its volume, to 0.003 eV/Å, and found its force constants by perturbation theory, at 500 eV and Γ. They were interpolated to 4×4×4 wavevectors, with the long-ranged forces of the Born charges. A mode's diffusivity sums its couplings to the others by the heat flux, and we gave that sum's delta function a Gaussian's standard deviation of 0.87 to 0.94 meV, which is four spacings of the lower half of the modes. The modes have Bose–Einstein statistics, and the structure is frozen at every temperature. Anharmonicity, the long free paths of sound waves, any electrons' heat and a film's interfaces are left out.", "known_error": "It usually reads low, and it failed its check on films. For about 55 bulk oxide glasses at room temperature, it gave a median 0.8 of the measured value, and 0.65 to 1.1 for eight in ten. About a quarter of those were measured as diffusivities, which we multiplied by our own heat capacities. For 19 oxide and nitride films the median was 0.8 too, but that range was 0.5 to 1.6, and it predicted the changes between one laboratory's films no better than assuming none. In–Zn and In–Ga–Zn oxides read 0.45 to 0.75, and no oxide of Hf or Zr could be checked. Other temperatures are nearly unchecked, and the cold values can be much lower still, as Si₃N₄'s was at 100 K.", "numerical_tests": "In tests on three to fourteen oxide cells each, other k-points, a higher cutoff or HSE06 moved the value at 300 K by under 2%. Twice the atoms moved Al₂O₃'s by 2%, and SiO₂'s by −1 ± 8%. VASP's force constants, with our own sum, agreed within 3% in two cells.", "cautions": ["Some of these results are doubtful; see the notes after them."], "at_300_k_w_per_m_k": 0.694, "its_standard_error_over_the_cells": 0.006, "by_cell_at_300_k_w_per_m_k": {"1": 0.703, "2": 0.678, "3": 0.706, "4": 0.703, "5": 0.673, "6": 0.699}, "thermal_diffusivity_at_300_k_mm2_per_s": 0.343, "by_temperature_w_per_m_k": {"100 K": 0.392, "150 K": 0.517, "200 K": 0.601, "250 K": 0.656, "300 K": 0.694, "400 K": 0.739, "500 K": 0.763, "600 K": 0.777}, "notes_on_the_results": {"cautions": ["In cells 1 and 2, some interpolated modes away from Γ are imaginary, and are left out."]}}, "minimum_thermal_conductivity": {"method": "Cahill and Pohl's formula, for comparison, with the speeds of sound from Voigt's averages of VASP's r²SCAN+rVV10 elastic constants. For those a learned potential proposed how the ions follow a strain.", "known_error": "For about 75 oxides and nitrides, the value at 300 K was a median 1.0 times the measured one, and 0.7 to 1.6 for eight in ten. Such cells' Young's moduli average about a fifth under the measured ones, so the speeds are probably a tenth low.", "longitudinal_and_transverse_speeds_km_per_s": [4.75, 2.36], "at_300_k_w_per_m_k": 0.75, "at_high_temperature_w_per_m_k": 0.82}, "thermodynamics": {"method": "Our harmonic sums over the same r²SCAN+rVV10 modes of our DFT code, at constant volume.", "known_error": "They weren't checked against measurements. They leave out anharmonicity, expansion, the glass transition and the configurational entropy.", "heat_capacity_j_per_g_k": {"100 K": 0.19, "150 K": 0.267, "200 K": 0.323, "250 K": 0.362, "300 K": 0.39, "400 K": 0.425, "500 K": 0.445, "600 K": 0.457}, "vibrational_entropy_at_300_k_j_per_k_and_mole_of_atoms": 23.7, "zero_point_energy_mev_per_atom": 59.5}, "vibrations": {"method": "Our sums over the same harmonic r²SCAN+rVV10 modes and Allen–Feldman diffusivities of our DFT code, with the cells pooled. A participation ratio is 1 where all atoms share a mode's energy equally.", "known_error": "They weren't checked against measurements. In four cells of various glasses, VASP's wavenumbers agreed within about 5 cm⁻¹ (root mean square). So small a cell describes the lowest band poorly, and overstates a localised mode's participation ratio.", "columns": ["per cent of the modes", "their mean diffusivity in mm²/s", "per cent of the conductivity at 300 K", "their mean participation ratio at Γ", "per cent of the infrared intensity at Γ, by the Born charges of every cell"], "by_wavenumber_per_cm": {"0 to 50": [3.0, 0.748, 8.1, 0.21, 0.3], "50 to 100": [11.1, 0.475, 19.0, 0.25, 1.5], "100 to 150": [11.9, 0.389, 16.5, 0.29, 4.0], "150 to 200": [10.2, 0.294, 10.3, 0.36, 8.3], "200 to 250": [9.0, 0.261, 7.7, 0.39, 14.1], "250 to 300": [9.1, 0.293, 8.5, 0.36, 12.7], "300 to 350": [8.2, 0.327, 8.1, 0.34, 9.2], "350 to 400": [7.2, 0.343, 6.9, 0.35, 8.9], "400 to 450": [5.6, 0.365, 5.4, 0.34, 6.4], "450 to 500": [4.7, 0.345, 3.9, 0.32, 4.6], "500 to 550": [4.0, 0.249, 2.2, 0.24, 3.2], "550 to 600": [2.6, 0.156, 0.8, 0.15, 2.9], "600 to 650": [2.5, 0.13, 0.6, 0.12, 4.3], "650 to 700": [3.2, 0.138, 0.7, 0.13, 5.0], "700 to 750": [2.9, 0.147, 0.6, 0.1, 5.7], "750 to 800": [2.3, 0.129, 0.4, 0.1, 3.7], "800 to 850": [1.7, 0.121, 0.2, 0.06, 3.8], "850 to 900": [0.5, 0.032, 0.0, 0.03, 0.7], "900 to 950": [0.2, 0.02, 0.0, 0.02, 0.3], "950 to 1000": [0.1, 0.014, 0.0, 0.01, 0.2]}}, "dielectric_response": {"method": "Perturbation theory in r²SCAN+rVV10 by our DFT code, on a shifted 2×2×2 mesh, with the ions' part from the harmonic modes at Γ. One soft mode can dominate that part in a cell, so these are medians over every cell.", "known_error": "These weren't themselves checked against measurements. In 356 oxide cells both constants were a median 2% above those of a method in VASP, whose static constant erred by about 25% against measured oxides. That one was 1.6 to 1.8 times too high for five of nine films with much La or Zr, and only 0.4 to 0.6 of the four highest measured constants, those of Nb₂O₅, SrTa₂O₆, LaLuO₃ and a bismuth borate.", "electronic_dielectric_constant": 4.04, "static_dielectric_constant": 19.4, "mean_born_charges_e": {"Al": 2.47, "La": 3.9, "N": -2.77, "O": -2.43, "Sr": 2.5}}, "run_times": ["r²SCAN+rVV10 relaxation, perturbation theory with a field and Allen–Feldman sums in our DFT code, 6 runs (97 to 104 atoms): 548 to 670 s each on 16 vCPUs (AMD EPYC)."]}